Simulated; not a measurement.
{"formula": "Ni2Cu3Au4", "space_group": "C2/m", "property": "Bader charges", "method": {"name": "r²SCAN, with Bader's analysis of the density", "program": "our DFT code", "known_error": "In our tests on over 100 crystals, our DFT code's and VASP's mean charges of an element differed by 0.01 e in the median, and by about 0.3 e at most, in perchlorates, where our DFT code's match a calculation with all the electrons."}, "notes": ["Sites are numbered by element in the order of the structure's list, and are given only where an element's atoms differ by 0.05 e or more.", "A Bader charge is not an oxidation state: in a salt it's usually smaller, and in an alloy it also counts how the atoms share the space.", "Our own script averages the atoms' charges, and gives any maximum of the density on a bond between two like atoms of a non-metal or metalloid to those atoms.", "Electrons between the atoms, as in an electride, count as an atom's unless the density has a maximum there.", "The values leave out spin–orbit coupling."], "structure": {"cell": {"a": 8.165, "b": 3.945, "c": 8.011, "beta": 103.32}, "sites": [["Ni", "4i", 0.3231, 0, 0.7691], ["Cu", "2a", 0, 0, 0], ["Cu", "4i", 0.3361, 0, 0.452], ["Au", "4i", 0.0128, 0, 0.3322], ["Au", "4i", 0.3362, 0, 0.1127]], "relaxed_in": "r²SCAN", "starting_structure": "a calculated one from the Alexandria database"}, "values": {"mean_charges_e": {"Ni": 0.26, "Cu": 0.31, "Au": -0.36}, "charges_of_unlike_sites_e": {"Cu1": 0.38, "Cu2": 0.27, "Au1": -0.39, "Au2": -0.33}, "mean_basin_volumes_Å3": {"Ni": 11.1, "Cu": 11.0, "Au": 17.6}}, "ground_state": {"method": "r²SCAN", "program": "our DFT code", "energy_above_hull_meV_per_atom": 75, "magnetic_order": "none"}, "run_times": {"this_property": ["Our DFT code, r²SCAN single point with Bader charges (9 atoms, 768 k-points): 22 s on 16 vCPUs (AMD EPYC)."]}}